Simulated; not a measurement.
{"formula": "CdZnTe2", "space_group": "R3m", "property": "point defect", "of": {"defect": "Te on Cd's site"}, "method": {"name": "r²SCAN+rVV10 supercell at one k-point, searched from several starting structures in PBEsol, corrected for its size, and set against HSE06's band edges", "program": "VASP 6.6.1, with our DFT code for the band edges and the permittivity, and pydefect 0.10.1 for the correction", "known_error": "This sort of defect wasn't checked systematically, but donors' levels deeper than 0.1 eV were 0.4 eV from measured ones on average, and anion vacancies' 0.6 eV; formation energies were 0.5 eV off for Schottky and Frenkel pairs, nearly all in halides, and a like calculation of neutral oxygen vacancies was 0.8 eV off."}, "notes": ["Charges from +4 to −2 were calculated, in a supercell of 48 atoms whose images lie 11.8 Å apart. There, at one mean-value k-point, away from Γ, VASP relaxed 29 defect structures with PBEsol, and then, with r²SCAN+rVV10, the best at each charge that the defect held. A relaxation stops, often at its first step in the second functional, once it is predicted to gain under 4 meV more in the first or 8 meV in the second, and that gain is counted. One that runs out of steps may have up to 50 meV left. The size correction (after Kumagai and Oba) uses a static permittivity of 10.5 to 10.7 by axis.", "The remaining notes are on the crystal's structure and ground state.", "The gap in r²SCAN+rVV10 is typically 20 to 30% too narrow, by our tests.", "With spin–orbit coupling a gap in r²SCAN+rVV10 is usually too narrow, so it needn't be nearer the real one than the gap without."], "caution": "Some of these results are doubtful; see the notes after them.", "values": {"host_band_gap_eV": 1.69, "stable_charges": [2, 1, 0, -1, -2], "transition_levels": [{"charges": "+2/+1", "above_valence_band_eV": 0.14, "below_conduction_band_eV": 1.55}, {"charges": "+1/0", "above_valence_band_eV": 0.55, "below_conduction_band_eV": 1.14}, {"charges": "0/-1", "above_valence_band_eV": 1.11, "below_conduction_band_eV": 0.57}, {"charges": "-1/-2", "above_valence_band_eV": 1.23, "below_conduction_band_eV": 0.46}], "formation_energy_with_fermi_level_at_valence_band_top_eV": {"+2": 1.05, "+1": 1.19, "0": 1.74, "-1": 2.85, "-2": 4.08}, "formation_energy_with_fermi_level_in_mid_gap_eV": 1.74, "growth_for_these_energies": {"favours_the_defect": "most", "chemical_potentials_from_elements_at_0_K_eV": {"Te": 0.0, "Cd": -1.03}, "in_equilibrium_with": ["the phases into which the crystal would decompose, in its place", "elemental Te", "solid CdTe from the Materials Project"]}, "opposite_growth": {"chemical_potentials_from_elements_at_0_K_eV": {"Te": -1.03, "Cd": 0.0}, "in_equilibrium_with": ["the phases into which the crystal would decompose, in its place", "elemental Cd", "solid CdTe from the Materials Project"], "adds_to_formation_energy_eV": 2.07}, "unpaired_electrons": {"+2": 0, "+1": 1, "0": 0, "-1": 1, "-2": 0}, "capture_of_a_carrier": {"charge_before": -1, "captures": "hole", "zero_phonon_line_eV": 1.11, "relaxation_energy_eV": 0.66, "mean_phonon_energy_meV": null, "huang_rhys_factor": null, "classical_barrier_to_nonradiative_capture_eV": null, "emission_peak_if_radiative_eV": 0.45, "emission_width_at_300_K_eV": 0.44}}, "structure": {"cell": {"a": 4.446, "c": 21.933}, "sites": [["Cd", "3a", 0, 0, 0], ["Zn", "3a", 0, 0, 0.4977], ["Te", "3a", 0, 0, 0.128], ["Te", "3a", 0, 0, 0.6176]], "relaxed_in": "r²SCAN+rVV10", "starting_structure": "a calculated one from the Alexandria database"}, "ground_state": {"method": "r²SCAN+rVV10", "program": "our DFT code", "energy_above_hull_meV_per_atom": 21, "magnetic_order": "none"}, "notes_on_the_results": {"notes": ["Aligned by the mean electrostatic potential, HSE06's valence-band top lies 0.23 eV below r²SCAN+rVV10's, and its conduction-band bottom 0.22 eV above r²SCAN+rVV10's, whose gap is 1.23 eV with the supercell's settings. These values leave out spin–orbit coupling, which narrows the ground state's gap by 0.27 eV. Unless it is said below, a deep level stays put while those edges move, so its depth changes by that edge's shift.", "At a charge of +2, it has 4 Te at 2.89 to 3.11 Å, where Cd had 4 Te at 2.79 Å. At a charge of +1, with one unpaired electron and 81% of the atoms' spin on two Te, it has 4 Te at 2.88 to 3.30 Å, where Cd had 4 Te at 2.79 Å, and lies 0.7 Å off the site. At a charge of 0, it has 3 Te at 2.87 to 2.91 Å, where Cd had 4 Te at 2.79 Å (of which 1 Te is now 3.82 Å away), and lies 1.1 Å off the site. At a charge of −1, with one unpaired electron and 46% of the atoms' spin on one Te, it has 1 Zn at 2.73 Å and 3 Te at 2.77 to 3.28 Å, where Cd had 4 Te at 2.79 Å (of which 1 Te is now 3.71 Å away), and lies 1.6 Å off the site, and one Te atom has moved 1.1 Å away from the defect's site. At a charge of −2, it has 2 Zn at 2.69 to 2.75 Å and 1 Te at 2.77 Å, where Cd had 4 Te at 2.79 Å (of which 3 Te are now 3.32 to 3.88 Å away), and lies 2.0 Å off the site, and one Te atom has moved 1.4 Å away from the defect's site, and two Te have formed a bond of 3.26 Å.", "These energies put the crystal 21 meV per atom above its competing phases of other formulas, which is within the functional's error, so it is taken as level with them, which narrows the chemical potentials' range or fixes them.", "At a charge of −1 the defect can capture a hole from the valence-band top, which frees 1.11 eV. The atoms then rearrange, by 34.7 amu^½ Å in mass-weighted distance, and give 0.66 eV to phonons, so the emission peaks at 0.45 eV. Of that relaxation, 0.05 eV is the correction for the cell's size, mostly for the ions' polarisation beyond it. The motion and its forces are only those within the cell. An atom moves by 1.5 Å or more, so that distance is too long if a like site lies nearer. By the forces that set off that motion, the phonons' mean energy is 7 meV, and so the Huang–Rhys factor is 92. That makes the band 0.16 eV wide at half its height in the cold, and 0.44 eV at 300 K. The two states' parabolas cross 0.08 eV up, which is the classical barrier to capture without light. Any error in HSE06's gap passes into these energies. One pair of parabolas doesn't describe so long a move, so the phonons' energy, the Huang–Rhys factor and the barrier can't be trusted. In our tests in GaN, this method's emission peaks were 0.15 to 0.9 eV too low.", "That near the valence-band top, and at so high a charge, (+2/+1) may not lie in the gap at all, given the error of the correction for the cell's size.", "The level (+2/+1) lies inside r²SCAN's own valence band, and would leave the gap if it moved with that edge to HSE06's. The charge −1 is stable by only 0.06 eV, which is within this method's error, so it may not be stable at all. At a charge of −2 it has moved so far that it is really an interstitial beside a vacancy. Only the nearest neighbours are listed, so longer bonds may be left out.", "The remaining notes are on the crystal's structure and ground state.", "Another structure of this formula, one from the Materials Project in space group I-42d, lies 18 meV per atom below the crystal."]}, "run_times": {"this_property": ["Our DFT code, r²SCAN single point, 2 runs (4 atoms): 6 s (108 k-points) and 7 s (338 k-points) on 4 vCPUs (AMD EPYC).", "Our DFT code, r²SCAN single point with band energies, 3 runs (4 atoms): from 4 s (108 k-points, bands at 3 k-points) to 15 s (196 k-points, bands at 4 k-points) on 4 vCPUs (AMD EPYC), summing to 27 s.", "Our DFT code, HSE06 single point (4 atoms, 108 k-points): 17 s on 16 vCPUs (AMD EPYC).", "Our DFT code, r²SCAN DFPT Γ-point phonons, permittivity and Born charges with their ground state (4 atoms, 196 k-points, 784-point k-mesh for the density and further k-points of its own for the field's response): 33 s on 16 vCPUs (AMD EPYC).", "pydefect, finite-size charge corrections, 28 runs: 3 to 4 s each on 4 vCPUs (AMD EPYC), summing to 86 s.", "Its runs, timed or not, include those on the perfect crystal, and any on an element, but not those behind its hull of competing phases."]}}